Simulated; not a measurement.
{"material": "amorphous Al₈₄Ta₁₆ oxide", "family": "optical oxide films and glasses", "design": {"base": "Al", "second": "Ta", "second_percent": 16, "third": null, "third_percent": 0, "fourth": null, "fourth_percent": 0}, "nominal_atomic_percent": {"Al": 31.58, "O": 62.41, "Ta": 6.02}, "method": "One cell of this glass, which learned potentials quenched from the melt and DFT then relaxed. One cell's values scatter about the glass's. Springs kept the hot anions from pairing. So fast a quench leaves more disorder than a real glass has, and the composition may really crystallise or unmix. VASP then calculated the cells in r²SCAN+rVV10 at one k-point, without spin. A cell counts as relaxed if no force is over 0.15 eV/Å. A learned potential proposes how the ions follow a strain or a field, and directions in which it slides are pinned. That can leave one cell's modulus a fifth too high. The moduli are Voigt's averages, an upper bound. Neighbours are counted within 1.32 times the cation's usual distance to its three nearest anions, and their means are over the cations. The mean bond length averages each kind of bond's median. The formation energy is from the elements' crystals and molecules, whose runs had their own cutoff and k-meshes, with no correction. The electrons' responses are plain r²SCAN's. The spectrum is of independent electrons on a finer mesh, with the empty bands raised by HSE06's shift. Tauc's line is fitted where α is 30,000 to 200,000 per cm, and no gap is given where it ends well below the cells' lowest transitions. The index is at 633 nm, from ε∞ in a finite field, with that spectrum's dispersion.", "check_against_measurements": {"summary": "Against measurements on dense films and bulk glasses of oxides and oxynitrides, this method's mean error, and its root-mean-square error in a change, were: density 1% low and 5% (45 cases); Young's modulus 18% low and 21% (29 cases); index 1% high and 3% (34 cases); dielectric constant κ 3% low and 37% (76 cases); Tauc gap 13% low and 23% (31 cases, and 1 with no value). Over amorphous materials of all sorts, they were 1% high and 2% for 50 bond lengths, and 1% high and 13% for 53 coordination numbers. No formation energy or thermal conductivity was compared.", "properties": {"density": {"bar": "met", "least_change_taken_as_resolved": "12%"}, "Young's modulus": {"bar": "missed, with an error in a change of 21% (23% among films), against a bar of 11% and 64% for predicting no change", "least_change_taken_as_resolved": "26%"}, "refractive index": {"bar": "missed, with an error in a change of 4.1% among films, against a bar of 3.5% and 19% for predicting no change", "least_change_taken_as_resolved": "7%"}, "dielectric constant κ": {"bar": "missed, with an error in a change of 37% (45% among films), against a bar of 15% and 90% for predicting no change", "least_change_taken_as_resolved": "57%"}, "Tauc gap": {"bar": "missed, with an error in a change of 23%, against a bar of 9% and 39% for predicting no change", "least_change_taken_as_resolved": "26%"}, "mean bond length": {"bar": "missed, with an error in a change of 2.7% among films, against a bar of 2% and 22% for predicting no change", "least_change_taken_as_resolved": "4%"}, "mean coordination number": {"bar": "missed, with an error in a change of 13% (15% among films), against a bar of 10% and 69% for predicting no change", "least_change_taken_as_resolved": "17%"}}}, "atoms_in_the_cell": {"Al": 32, "O": 63, "Ta": 6}, "density_g_per_cm3": 4.346, "youngs_modulus_gpa": 143.529, "mean_coordination": 4.842, "mean_bond_length_angstrom": 1.859, "formation_energy_ev_per_atom": -3.182, "static_dielectric_constant": 10.437, "refractive_index": 1.776, "tauc_gap_ev": 5.31, "bulk_modulus_gpa": 122.623, "shear_modulus_gpa": 54.995, "electronic_dielectric_constant": 3.086, "hse06_gap_between_levels_at_gamma_ev": 5.118, "failures": [], "structure_from_the_learned_potential": {"cubic_cell_side_angstrom": 10.438, "positions_angstrom": {"Al": [[1.698, 5.825, 6.028], [8.982, 4.841, 6.079], [3.823, 5.007, 0.503], [2.663, 3.286, 5.424], [9.281, 3.203, 3.039], [1.143, 1.103, 4.12], [6.007, 6.826, 0.877], [6.781, 4.397, 9.734], [8.595, 8.359, 7.666], [4.922, 3.076, 7.672], [2.344, 10.232, 1.909], [6.576, 3.238, 1.67], [0.608, 7.656, 1.072], [10.067, 7.21, 5.028], [4.33, 5.97, 4.623], [5.989, 8.581, 8.627], [9.142, 9.913, 5.016], [5.307, 9.788, 0.788], [2.236, 7.343, 3.196], [8.883, 2.226, 5.702], [6.891, 1.169, 9.566], [3.37, 7.877, 10.235], [3.722, 8.006, 7.013], [3.487, 1.163, 9.769], [6.221, 6.011, 7.048], [2.285, 4.044, 8.642], [5.626, 3.062, 4.643], [3.552, 0.173, 5.11], [0.863, 7.69, 8.408], [0.896, 4.894, 0.999], [1.808, 2.596, 1.992], [8.907, 6.02, 9.783]], "O": [[7.683, 0.214, 0.44], [5.694, 4.843, 4.225], [3.886, 7.301, 3.667], [7.433, 9.704, 8.207], [9.013, 6.832, 3.711], [8.284, 1.704, 8.66], [0.46, 10.288, 5.25], [0.2, 3.579, 1.986], [8.053, 1.975, 2.368], [5.941, 4.519, 8.101], [5.784, 10.148, 2.402], [2.561, 4.038, 1.224], [3.582, 9.365, 0.801], [4.734, 6.628, 6.28], [9.916, 9.058, 0.766], [2.772, 0.118, 3.594], [3.265, 5.281, 9.32], [0.796, 4.032, 9.63], [10.037, 1.618, 0.081], [0.748, 0.884, 2.317], [8.753, 10.232, 3.212], [1.558, 6.296, 1.931], [1.628, 7.755, 9.979], [7.024, 7.31, 7.895], [9.989, 2.078, 4.345], [7.171, 9.803, 4.865], [10.325, 5.889, 6.191], [2.587, 0.138, 8.658], [7.832, 4.422, 2.248], [7.138, 2.191, 5.154], [1.521, 8.684, 2.253], [8.818, 4.225, 4.439], [1.924, 4.154, 6.9], [1.315, 7.186, 4.696], [8.608, 4.342, 9.294], [6.1, 8.434, 0.022], [5.381, 9.301, 6.973], [0.574, 1.729, 7.82], [5.508, 4.548, 0.833], [4.251, 8.032, 8.713], [4.226, 6.719, 0.809], [0.246, 9.249, 7.829], [5.943, 1.642, 7.731], [7.48, 5.739, 5.842], [8.616, 0.595, 6.33], [2.85, 5.045, 4.863], [9.58, 7.141, 8.576], [7.206, 6.083, 10.243], [2.104, 7.062, 7.286], [6.748, 2.737, 10.408], [2.918, 9.406, 6.245], [5.197, 0.574, 9.961], [4.455, 3.236, 5.966], [10.059, 6.17, 0.601], [9.22, 3.392, 6.948], [2.447, 1.442, 5.887], [2.123, 2.664, 3.781], [2.739, 1.364, 0.938], [3.568, 2.699, 8.776], [5.197, 0.776, 5.036], [9.093, 8.361, 5.935], [5.681, 2.411, 2.989], [6.582, 6.855, 2.521]], "Ta": [[9.347, 0.279, 1.301], [7.515, 5.719, 3.632], [9.767, 2.692, 8.944], [1.431, 0.171, 7.186], [6.858, 0.694, 3.464], [6.583, 0.263, 6.536]]}}, "structure_relaxed_by_dft": {"cubic_cell_side_angstrom": 10.415, "positions_angstrom": {"Al": [[1.714, 5.823, 6.014], [8.967, 4.841, 6.073], [3.815, 5.004, 0.521], [2.652, 3.283, 5.407], [9.251, 3.198, 3.024], [1.137, 1.098, 4.109], [5.995, 6.818, 0.889], [6.749, 4.395, 9.724], [8.618, 8.346, 7.652], [4.9, 3.079, 7.658], [2.343, 10.21, 1.897], [6.559, 3.23, 1.677], [0.597, 7.628, 1.074], [10.069, 7.206, 5.008], [4.333, 5.971, 4.607], [5.988, 8.559, 8.61], [9.107, 9.891, 5.002], [5.308, 9.774, 0.784], [2.245, 7.329, 3.178], [8.86, 2.239, 5.67], [6.865, 1.182, 9.552], [3.361, 7.861, 10.219], [3.739, 8.007, 7.001], [3.467, 1.148, 9.738], [6.214, 6.008, 7.039], [2.281, 4.041, 8.628], [5.611, 3.067, 4.638], [3.542, 0.169, 5.094], [0.865, 7.66, 8.392], [0.892, 4.877, 0.995], [1.799, 2.585, 1.982], [8.879, 6.004, 9.765]], "O": [[7.644, 0.214, 0.444], [5.686, 4.835, 4.214], [3.895, 7.302, 3.649], [7.436, 9.685, 8.175], [9.038, 6.8, 3.682], [8.258, 1.693, 8.644], [0.454, 10.248, 5.226], [0.192, 3.562, 1.974], [8.026, 1.968, 2.361], [5.925, 4.518, 8.078], [5.758, 10.112, 2.407], [2.555, 4.021, 1.219], [3.579, 9.355, 0.79], [4.732, 6.62, 6.264], [9.875, 9.016, 0.758], [2.765, 0.13, 3.579], [3.263, 5.272, 9.312], [0.79, 4.025, 9.609], [10.014, 1.602, 0.068], [0.736, 0.87, 2.303], [8.718, 10.208, 3.2], [1.562, 6.271, 1.931], [1.62, 7.742, 9.964], [7.032, 7.295, 7.885], [9.966, 2.063, 4.324], [7.159, 9.78, 4.869], [10.322, 5.872, 6.157], [2.563, 0.117, 8.636], [7.828, 4.407, 2.243], [7.114, 2.186, 5.148], [1.524, 8.664, 2.235], [8.783, 4.188, 4.447], [1.925, 4.153, 6.888], [1.339, 7.181, 4.684], [8.57, 4.326, 9.281], [6.096, 8.416, 0.023], [5.364, 9.28, 6.971], [0.557, 1.717, 7.778], [5.497, 4.548, 0.857], [4.248, 8.008, 8.704], [4.217, 6.713, 0.826], [0.206, 9.211, 7.814], [5.926, 1.654, 7.722], [7.47, 5.738, 5.827], [8.611, 0.61, 6.315], [2.858, 5.039, 4.847], [9.571, 7.093, 8.549], [7.186, 6.072, 10.236], [2.114, 7.056, 7.274], [6.71, 2.737, 10.392], [2.906, 9.382, 6.226], [5.178, 0.572, 9.925], [4.439, 3.221, 5.953], [10.031, 6.145, 0.605], [9.2, 3.389, 6.937], [2.427, 1.437, 5.866], [2.109, 2.668, 3.769], [2.728, 1.362, 0.929], [3.543, 2.686, 8.751], [5.188, 0.763, 5.034], [9.072, 8.335, 5.909], [5.659, 2.404, 2.991], [6.576, 6.858, 2.533]], "Ta": [[9.323, 0.27, 1.29], [7.515, 5.715, 3.629], [9.739, 2.695, 8.911], [1.411, 0.152, 7.154], [6.83, 0.689, 3.464], [6.583, 0.272, 6.542]]}}, "run_times": ["melt and quench on the learned potential PET-MAD-S 1.6 (with VASP's single points, to correct its pressure), 6 runs (101 atoms): 4,633 to 6,693 s each on 4 vCPUs (AMD EPYC).", "r²SCAN+rVV10 relaxation in VASP, 6 runs (101 atoms): 295 to 551 s each on 16 vCPUs (AMD EPYC).", "r²SCAN response to a field in VASP, 4 runs (101 atoms): 773 to 1,557 s each on 16 vCPUs (AMD EPYC, Intel Xeon).", "r²SCAN+rVV10 force constants in VASP, 4 runs (101 atoms): 485 to 791 s each on 16 vCPUs (AMD EPYC).", "r²SCAN+rVV10 elastic constants in VASP, 6 runs (101 atoms): 489 to 1,296 s each on 16 vCPUs (AMD EPYC, Intel Xeon).", "HSE06 levels in VASP, 4 runs (101 atoms): 134 to 227 s each on 16 vCPUs (AMD EPYC, Intel Xeon).", "r²SCAN optical spectrum in VASP, 4 runs (101 atoms): 430 to 636 s each on 16 vCPUs (AMD EPYC)."]}